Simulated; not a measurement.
{"material": "amorphous Si₄₃N₃₁H₂₆ at 2.495 g/cm³", "nominal_atomic_percent": {"H": 26.0, "N": 31.0, "Si": 43.0}, "how_its_cells_were_made": "Learned potentials (NEPs) cooled 6 melts of about 123 atoms (starting temperature 3400 to 3800 K) at 7.4 to 120 K/ps, at the stated density. Of several coolings of each, the amorphous one of lowest energy was annealed by the learned potential PET-MAD. The amorphous ones were 5 from NEP89 and 1 from the NEP fitted to PBEsol. VASP, in r²SCAN+rVV10 without spin, then relaxed each glass's atoms at 0 K. Springs hindered gas molecules from forming while it was hot. The density is an input. So fast a quench leaves far more dangling bonds than a real film has, and the composition may really crystallise or unmix.", "cell": "Number 1 of 6. One cell's values scatter about the glass's.", "atoms_in_the_cell": {"H": 32, "N": 38, "Si": 53}, "structure": {"method": "A learned potential's quench, last relaxed in r²SCAN+rVV10 by our DFT code.", "cubic_cell_side_angstrom": 11.097, "positions_angstrom": {"H": [[0.09, 5.66, 2.95], [10.62, 8.92, 3.0], [2.63, 9.24, 10.1], [6.08, 1.77, 2.91], [4.3, 6.23, 10.44], [1.21, 6.27, 6.09], [7.24, 5.91, 10.05], [7.57, 9.14, 6.52], [4.08, 2.76, 10.11], [1.28, 9.29, 3.61], [9.53, 7.02, 8.7], [10.93, 1.78, 1.62], [3.26, 4.14, 0.52], [8.82, 4.44, 10.27], [2.89, 9.61, 7.86], [8.87, 7.54, 10.84], [10.97, 4.9, 4.94], [7.16, 10.46, 3.27], [0.9, 6.92, 4.1], [10.18, 9.22, 0.57], [0.17, 3.15, 3.34], [9.56, 8.58, 9.47], [7.34, 3.79, 5.87], [2.44, 3.88, 4.61], [0.24, 0.03, 3.3], [4.81, 1.58, 8.43], [6.7, 7.82, 7.62], [1.39, 1.99, 5.79], [5.91, 5.21, 0.72], [5.16, 3.02, 1.07], [9.0, 10.01, 8.43], [3.65, 2.66, 6.23]], "N": [[8.69, 0.16, 5.76], [9.95, 2.5, 5.47], [0.2, 9.32, 7.68], [1.31, 5.03, 9.42], [0.19, 2.34, 10.16], [6.88, 11.09, 8.07], [0.25, 10.56, 10.06], [10.75, 3.72, 7.79], [4.04, 6.37, 4.73], [6.24, 5.32, 3.45], [6.24, 1.36, 5.79], [8.84, 4.08, 3.52], [3.54, 5.07, 7.35], [8.26, 8.41, 2.1], [10.66, 1.0, 7.85], [6.48, 2.69, 3.03], [0.95, 6.09, 7.05], [4.27, 0.72, 8.55], [7.19, 0.64, 1.11], [2.45, 2.68, 8.49], [0.03, 0.31, 4.26], [5.55, 3.26, 7.67], [0.54, 7.65, 10.13], [2.94, 7.17, 8.98], [8.87, 0.74, 10.11], [6.32, 7.73, 0.15], [8.15, 5.77, 1.49], [5.1, 9.17, 8.95], [10.68, 5.33, 0.47], [8.22, 2.28, 7.61], [6.72, 2.48, 10.12], [4.09, 7.75, 6.73], [8.64, 2.99, 1.05], [6.1, 8.04, 3.77], [4.21, 6.78, 1.94], [9.72, 6.01, 8.81], [8.85, 1.31, 3.2], [8.62, 6.72, 4.2]], "Si": [[2.59, 0.91, 8.82], [8.63, 9.55, 5.57], [5.13, 6.63, 3.43], [9.66, 1.03, 4.65], [10.5, 5.35, 7.24], [6.11, 9.26, 10.38], [7.94, 1.77, 0.02], [5.02, 9.39, 4.04], [7.96, 5.49, 3.2], [1.94, 9.72, 1.77], [9.69, 9.4, 1.94], [3.74, 8.44, 8.21], [2.55, 7.36, 1.54], [7.89, 7.35, 0.83], [5.45, 3.82, 3.81], [10.48, 0.9, 9.57], [4.01, 10.57, 2.35], [2.24, 3.7, 1.51], [5.18, 2.22, 10.92], [2.25, 7.81, 10.41], [5.15, 6.45, 0.5], [6.93, 6.46, 7.07], [0.87, 5.56, 1.69], [1.15, 8.25, 4.72], [1.77, 11.04, 10.93], [9.1, 4.6, 0.62], [2.24, 5.85, 8.18], [0.95, 1.97, 0.65], [7.06, 3.17, 8.58], [8.18, 11.08, 2.36], [7.55, 0.91, 6.8], [10.95, 9.04, 9.35], [6.02, 3.08, 5.95], [4.6, 6.13, 6.39], [0.01, 6.01, 10.06], [7.82, 8.23, 3.76], [5.53, 0.06, 0.67], [10.33, 3.72, 4.33], [8.15, 2.75, 2.7], [7.95, 10.53, 9.31], [5.09, 0.05, 5.58], [3.4, 0.9, 4.13], [1.4, 0.58, 5.27], [9.9, 2.39, 7.17], [3.77, 3.38, 7.52], [7.89, 5.34, 8.85], [10.56, 8.53, 6.27], [0.92, 3.39, 8.98], [5.26, 10.59, 7.9], [0.88, 10.97, 7.44], [3.43, 8.02, 5.16], [8.96, 6.56, 5.91], [3.24, 3.21, 3.55]]}}, "density": {"method": "It's an input.", "g_per_cm3": 2.5}, "pressure": {"method": "The static pressure at that density, in r²SCAN+rVV10 by our DFT code.", "known_error": "It was within 1.5 GPa of VASP's in 19 films. It depends on the quench, and isn't a prediction of a deposited film's stress.", "gpa": 3.6}, "thermal_conductivity": {"method": "Calculated by the harmonic theory of Allen and Feldman, in r²SCAN+rVV10 without spin, by our plane-wave PAW DFT code. That relaxed the cell's atoms again at its volume, to 0.003 eV/Å, and found its force constants by perturbation theory, at 500 eV and the k-point (¼, ¼, ¼). They were interpolated to 4×4×4 wavevectors, with the long-ranged forces of the Born charges. A mode's diffusivity sums its couplings to the others by the heat flux, and we gave that sum's delta function a Gaussian's standard deviation of 1.5 meV, which is four spacings of the lower half of the modes. The modes have Bose–Einstein statistics, and the structure is frozen at every temperature. Anharmonicity, the long free paths of sound waves, any electrons' heat and a film's interfaces are left out.", "known_error": "It failed its check, and can read far too low. For 17 films of silicon nitride, silicon and carbon at room temperature, it gave a median 0.7 of the measured value, and 0.4 to 1.0 for eight in ten. It told them apart no better than one constant does. Hydrogenated silicon came out at a third of the measured value, and a bulk diamond-like carbon at under a tenth. Three carbon films read 0.8 to 1.5 at room temperature, and 0.4 to 0.9 at 100 K.", "cautions": ["Some of these results are doubtful; see the notes after them."], "at_300_k_w_per_m_k": 0.886, "along_x_y_and_z_at_300_k_w_per_m_k": [0.875, 0.926, 0.857], "by_temperature_w_per_m_k": {"100 K": 0.41, "150 K": 0.595, "200 K": 0.725, "250 K": 0.818, "300 K": 0.886, "400 K": 0.977, "500 K": 1.03, "600 K": 1.06}, "notes_on_the_results": {"cautions": ["In this cell, halving or doubling the Gaussian changes the value at 100 K by 16%."]}}, "dielectric_response": {"method": "Perturbation theory in r²SCAN+rVV10 by our DFT code, on a shifted 2×2×2 mesh, with the ions' part from the harmonic modes at Γ. One soft mode can dominate that part in a cell.", "known_error": "These weren't checked against measurements, and defect levels in a quenched cell's gap can inflate them. In 16 cells the electronic constant was a median 7% above that of a method in VASP, and the static one 11%.", "electronic_dielectric_constant": 6.06, "static_dielectric_constant": 9.28, "mean_born_charges_e": {"H": -0.35, "N": -2.74, "Si": 2.18}}, "run_times": ["r²SCAN+rVV10 relaxation, perturbation theory with a field and Allen–Feldman sums in our DFT code (123 atoms): 924 s on 16 vCPUs (AMD EPYC)."]}